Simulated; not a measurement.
{"formula": "PdPtAuTe4", "space_group": "Imma", "property": "electric field gradients and quadrupole couplings", "method": {"name": "r²SCAN+rVV10", "program": "our DFT code", "known_error": "These runs use's own PAW data, which differ from the ground state's."}, "notes": ["The gradients are for atoms at rest. Vzz is the tensor's principal value of largest size. A coupling is the size of eQVzz/h, for the isotope's tabulated quadrupole moment Q (Stone, IAEA, INDC(NDS)-0833, 2021). A site's number counts its element's sites in the structure's order.", "Spin–orbit coupling is left out, which can move the gradients at and beside Pt, Au and Te. In our tests it moved some heavy elements' by next to nothing, and Bi's in Bi₂Se₃ by over half.", "We haven't compared a gradient at Pt with measurement, so the known error doesn't cover it."], "caution": "Some of these results are doubtful; see the notes after them.", "structure": {"cell": {"a": 7.933, "b": 8.066, "c": 11.467}, "sites": [["Pd", "4c", 0.25, 0.25, 0.25], ["Pt", "4a", 0, 0, 0], ["Au", "4e", 0, 0.25, 0.6312], ["Te", "8h", 0, 0.024, 0.2346], ["Te", "8i", 0.226, 0.25, 0.0132]], "relaxed_in": "r²SCAN+rVV10", "starting_structure": "a calculated one from the Alexandria database"}, "values": {"sites": {"Pd": {"Vzz_1e21_V_per_m2": -2.95, "asymmetry": 0.21, "isotope": "105Pd", "quadrupole_coupling_size_MHz": 47.1, "highest_NQR_line_MHz": 14.0}, "Pt": {"Vzz_1e21_V_per_m2": -9.42, "asymmetry": 0.22}, "Au": {"Vzz_1e21_V_per_m2": 1.63, "asymmetry": 0.65, "Vzz_axis": "along a", "isotope": "197Au", "quadrupole_coupling_size_MHz": 21.5, "highest_NQR_line_MHz": 11.5}, "Te1": {"Vzz_1e21_V_per_m2": 8.53, "asymmetry": 0.96}, "Te2": {"Vzz_1e21_V_per_m2": -8.41, "asymmetry": 0.24}}}, "ground_state": {"method": "r²SCAN+rVV10", "program": "our DFT code", "energy_above_hull_meV_per_atom": 67, "magnetic_order": "none"}, "notes_on_the_results": {"notes": ["At Au, a coarser mesh of k-points changes the gradient by 8%.", "By Löwdin's projections in our DFT code, Au's d orbitals hold 9.72 electrons, and dxy + dx²−y² − (dxz + dyz)/2 − dz² is −0.01, with z along the axis of Vzz. These counts move charge from anions to cations, so they compare only between sites with like neighbours, and to about 0.03 electron. A positive imbalance makes Vzz more positive, but uneven p orbitals, which aren't counted, often outweigh it.", "The gradient at Pd and Pt is what is left of large parts that cancel. In our repeats of gradients over 0.3 × 10²¹ V/m² that passed our other checks, our DFT code's and VASP's sizes differed by over a quarter at 3 of 36 sites of Pd.", "The gradient at Au is less sure than the known error says. Those of linear gold(I) were 11 to 38% too small, and those of square-planar gold(III) up to 1.9 mm/s off, most of all where the measured one is near zero.", "At Pd, Pt, Te1 and Te2, a coarser mesh of k-points may change the gradient by up to a quarter, or by 0.04 × 10²¹ V/m² where it is small.", "Where the asymmetry is near 1, Vzz's sign and axis say little."]}, "run_times": {"this_property": ["Our DFT code, r²SCAN+rVV10 single point with electric field gradients (14 atoms, 8×8×8 k-mesh): 3.6 min on 4 vCPUs (Intel Xeon).", "Our DFT code, r²SCAN+rVV10 single point with electric field gradients on a coarser k-mesh as a check (14 atoms, 288 k-points): 40 s on 4 vCPUs (Intel Xeon).", "Our DFT code, r²SCAN+rVV10 single point (14 atoms, 288 k-points): 28 s on 16 vCPUs (AMD EPYC).", "Together these used 25 vCPU-minutes."]}}